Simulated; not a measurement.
{"formula": "K6Cl5F", "space_group": "C2/m", "property": "spin–orbit splittings at the band edges", "method": {"name": "r²SCAN with spin–orbit coupling", "program": "dft", "known_error": "In our tests on 11 semiconductors with no atom heavier than tellurium, r²SCAN's split-off energies were typically 5% under the measured ones (in Carrier and Wei, arXiv:cond-mat/0403409), while its gaps are usually too narrow, and its spin splittings have had only one test against measurement (Sakano et al., arXiv:1205.3005)."}, "notes": ["The bands, and so the gap, were made self-consistent with spin–orbit coupling, with no atom moved.", "The crystal has an inversion, which with time reversal keeps every level twofold, so no band's spins are split.", "The remaining notes are on the crystal's structure and ground state.", "The gap of a halide in r²SCAN+rVV10 is typically 25 to 35% too narrow, by our tests."], "structure": {"cell": {"a": 7.468, "b": 12.922, "c": 7.446, "beta": 109.62}, "sites": [["K", "4i", 0.2722, 0, 0.7347], ["K", "8j", 0.2332, 0.3453, 0.736], ["Cl", "2a", 0, 0, 0], ["Cl", "4g", 0, 0.3279, 0], ["Cl", "4h", 0, 0.166, 0.5], ["F", "2d", 0, 0.5, 0.5]], "relaxed_in": "r²SCAN+rVV10", "starting_structure": "a calculated one from the Alexandria database"}, "values": {"r²SCAN_gap_without_the_coupling_eV": 5.84, "r²SCAN_gap_with_the_coupling_eV": 5.81, "valence_top_at": "Γ", "conduction_bottom_at": "Γ", "valence_split_off_energy_eV": 0.11, "valence_spin_splitting_meV": 0, "valence_spin_splitting_coefficient_α_eV_Å": 0, "conduction_spin_splitting_meV": 0, "conduction_spin_splitting_coefficient_α_eV_Å": 0}, "ground_state": {"method": "r²SCAN+rVV10", "program": "dft", "energy_above_hull_meV_per_atom": 30, "magnetic_order": "none"}, "notes_on_the_results": {"notes": ["Without the coupling, the valence edge at Γ has three levels within 37 meV. With it, the second pair of levels there lies 24 meV lower than the first, and the third 126 meV lower. That fits one threefold level which the crystal field has split, with a split-off energy of 110 meV, though the levels' orbitals weren't examined.", "Without the coupling, the conduction edge isn't a threefold level that lies clear of the other bands, so it gets no split-off energy."]}, "run_times": {"this_property": ["r²SCAN single point, 2 runs (12 atoms): 10 s (3×3×3 k-mesh) and 23 s (5×5×5 k-mesh) on 4 vCPUs (Intel Xeon).", "r²SCAN single point with band energies (12 atoms, 3×3×3 k-mesh, bands at 76 k-points): 8 s on 16 vCPUs (Intel Xeon).", "r²SCAN single point with band energies (12 atoms, 3×3×3 k-mesh, bands at 5 k-points): 13 s on 4 vCPUs (Intel Xeon).", "r²SCAN+SOC single point with band energies (12 atoms, 3×3×3 k-mesh, with a search for the band edges over many further k-points): 23 s on 16 vCPUs (Intel Xeon).", "Together these used 11 vCPU-minutes."]}}